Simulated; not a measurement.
{"formula": "Mo3Cr5", "space_group": "Cmmm", "property": "orbital make-up of the electronic states", "method": {"name": "r²SCAN, with Löwdin's projections of the states", "program": "our DFT code", "known_error": "In our tests on 61 crystals, our DFT code and VASP agreed within 0.05 eV on a centre and 1 point on a share nine times in ten, but another choice of orbitals often changes a share by 10 to 60% of itself, and typically moves a centre by 0.1 eV, or by 0.3 for an early metal's d and 0.7 for a metal's p."}, "notes": ["Our DFT code projects the states on free atoms' orbitals, made orthogonal by Löwdin's method, and our own script averages over energy, so counts and shares are approximate.", "A shell's centre is the mean energy of the middle 80% of its filled states, over all its element's atoms, and its marks are the means around their 10% and 90% points. Its count includes its share of the bonds, so a formally empty shell has one too.", "Energies are from the Fermi level, and states are counted down to −17 eV. A shell may have gaps between its marks, so its centre is a mean and needn't be a level. Weight in a distant band can pull a mark far out, and the centre too.", "Densities of states are of both spins, and are converged to about 5%, except beside narrow peaks and in dips. Those at the Fermi level are averaged over about 0.1 eV, so beside a steep edge they take in its tail.", "The rest of the states lies in shells that aren't named, such as most elements' outer s, or in no orbital, as between the atoms. Most metals' empty p shells aren't projected on, so their neighbours' counts and shares take in part of that weight.", "The remaining notes are on the crystal's structure and ground state.", "r²SCAN puts the magnetic metals Cr, Fe and Co too low in energy beside many of their compounds, so one that has been made can seem unstable, most of all where that element is among its competing phases.", "r²SCAN can give a metal moments that are too large, or that the real one lacks, and can choose the wrong order.", "r²SCAN's large moments on Cr made several metals' volumes over 5% too large in our tests."], "values": {"filled_shells": {"Mo 4d": {"electrons_per_atom": 5.2, "centre_eV": -2.98, "lower_mark_eV": -4.8, "upper_mark_eV": -1.0}, "Cr 3d": {"electrons_per_atom": 5.0, "centre_eV": -2.47, "lower_mark_eV": -3.9, "upper_mark_eV": -1.3}}, "states_at_the_fermi_level_per_eV_per_atom": 0.2, "mean_states_per_eV_per_atom_in_ranges_from_the_fermi_level": {"−1.5 to 0 eV": 0.59, "−0.3 to 0 eV": 0.21, "0 to 0.3 eV": 0.27, "0 to 1.5 eV": 1.1}, "shares_at_the_fermi_level_percent": {"Mo 4d": 44, "Cr 3d": 33, "the rest": 24}, "states_at_the_fermi_level_per_eV_per_atom_of_its_element": {"Mo 4d": 0.24, "Cr 3d": 0.11}}, "structure": {"cell": {"a": 3.069, "b": 4.316, "c": 17.213}, "sites": [["Mo", "2a", 0, 0, 0], ["Mo", "4l", 0, 0.5, 0.1319], ["Cr", "2d", 0, 0, 0.5], ["Cr", "4k", 0, 0, 0.2593], ["Cr", "4l", 0, 0.5, 0.3795]], "relaxed_in": "r²SCAN", "starting_structure": "a calculated one from the Alexandria database"}, "ground_state": {"method": "r²SCAN", "program": "our DFT code", "energy_above_hull_meV_per_atom": 64, "magnetic_order": "antiferromagnetic"}, "notes_on_the_results": {"notes": ["Within 1.5 eV of the Fermi level the density of states, per eV and atom and averaged over about 0.1 eV, is highest (1.92) at the upper end of that range. Within 1.5 eV of the Fermi level it is lowest (0.20) at the Fermi level."]}, "run_times": {"this_property": ["Our DFT code, r²SCAN single point with density of states (16 atoms, 288 k-points, 1,260-point k-mesh for the density of states, spin-polarised): 80 s on 16 vCPUs (Intel Xeon)."]}}